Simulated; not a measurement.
{"formula": "Zr2Pt2GaBi", "space_group": "I-42d", "property": "point defect", "of": {"defect": "Sb on Bi's site"}, "method": {"name": "r²SCAN supercell at one k-point, searched from several starting structures in PBEsol, corrected for its size, and set against HSE06's band edges", "program": "VASP 6.6.1, with our DFT code for the band edges and the permittivity, and pydefect 0.10.1 for the correction"}, "notes": ["An electron that might trap itself beside it wasn't sought. Only the nearest neighbours are listed, so longer bonds may be left out.", "The remaining notes are on the crystal's structure and ground state.", "In an intermetallic compound, boride, carbide or silicide of a transition metal, the gap in r²SCAN can be too wide as well as too narrow.", "With spin–orbit coupling a gap in r²SCAN is usually too narrow, so it needn't be nearer the real one than the gap without."], "structure": {"cell": {"a": 6.359, "c": 12.672}, "sites": [["Zr", "8c", 0, 0, 0.2442], ["Pt", "8d", 0.2343, 0.25, 0.125], ["Ga", "4a", 0, 0, 0], ["Bi", "4b", 0, 0, 0.5]], "relaxed_in": "r²SCAN", "starting_structure": "a calculated one from the Open Quantum Materials Database"}, "values": {"host_band_gap_eV": 1.25, "stable_charges": [0], "transition_levels": [], "formation_energy_with_fermi_level_at_valence_band_top_eV": {"0": -0.03}, "formation_energy_with_fermi_level_in_mid_gap_eV": -0.03, "growth_for_these_energies": {"favours_the_defect": "most", "chemical_potentials_from_elements_at_0_K_eV": {"Sb": -0.87, "Bi": 0.0}, "in_equilibrium_with": ["solid Zr₂Pt₂GaSb from our own calculations"]}}, "ground_state": {"method": "r²SCAN", "program": "our DFT code", "energy_above_hull_meV_per_atom": 0, "magnetic_order": "none"}, "notes_on_the_results": {"notes": ["Charges from +2 to −2 were calculated, in a supercell of 60 atoms whose images lie 11.9 Å apart. There, at one mean-value k-point, away from Γ, VASP relaxed 15 defect structures with PBEsol, and then, with r²SCAN, the best at each charge that the defect held. A relaxation stops, often at its first step in the second functional, once it is predicted to gain under 4 meV more in the first or 8 meV in the second, and that gain is counted. One that runs out of steps may have up to 50 meV left. The size correction (after Kumagai and Oba) uses a static permittivity of 22.", "Aligned by the mean electrostatic potential, HSE06's valence-band top lies 0.17 eV below r²SCAN's, and its conduction-band bottom 0.02 eV below r²SCAN's, whose gap is 1.09 eV with the supercell's settings. These values leave out spin–orbit coupling, which narrows the ground state's gap by 0.14 eV. Unless it is said below, a deep level stays put while those edges move, so its depth changes by that edge's shift.", "The defect is neutral at every Fermi level, with no level in the gap.", "At a charge of 0, it has 4 Pt at 2.75 Å and 6 Zr at 3.16 to 3.23 Å, where Bi had 4 Pt at 2.81 Å and 6 Zr at 3.18 to 3.24 Å.", "When neutral it costs about nothing, so it mixes freely with the host."], "on_the_method": {"known_error": "This sort of defect wasn't checked systematically, but donors' levels deeper than 0.1 eV were 0.4 eV from measured ones on average, and anion vacancies' 0.6 eV; formation energies were 0.5 eV off for Schottky and Frenkel pairs, nearly all in halides, and a like calculation of neutral oxygen vacancies was 0.8 eV off."}}, "run_times": {"this_property": ["Our DFT code, r²SCAN single point (12 atoms, 32 k-points): 12 s on 4 vCPUs (AMD EPYC).", "Our DFT code, HSE06 single point with band energies (12 atoms, 75 k-points, bands at 1 k-point): 83 s on 16 vCPUs (AMD EPYC).", "Our DFT code, r²SCAN single point with band energies (12 atoms, 75 k-points, bands at 4 k-points): 15 s on 4 vCPUs (AMD EPYC).", "Our DFT code, r²SCAN DFPT Γ-point phonons, permittivity and Born charges with their ground state (12 atoms, 5×5×5 k-mesh, further k-points of its own for the field's response): 84 s on 16 vCPUs (AMD EPYC).", "pydefect, finite-size charge corrections, 12 runs: 2 to 3 s each on 4 vCPUs (AMD EPYC), summing to 28 s.", "Its runs, timed or not, include those on the perfect crystal, and any on an element, but not those behind its hull of competing phases."]}}